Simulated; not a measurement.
{"formula": "AgInS2", "space_group": "R-3m", "property": "infrared spectrum", "method": {"name": "r²SCAN, from the harmonic vibrations at Γ and the Born charges", "program": "dft", "known_error": "In our tests of r²SCAN on 200 measured infrared and Raman lines of 41 crystals, half of the frequencies were within 1.6% and nine in ten within 7%, soft ones worst, but no intensity was compared with a measurement."}, "notes": ["By symmetry, the optical modes are A1g + Eg, seen in Raman spectra alone; and 2A2u + 2Eu, seen in infrared spectra alone.", "The lines are at their harmonic, transverse frequencies. Stability away from Γ wasn't calculated. Intensities are areas, averaged over directions and for a mole of the formula as it's written. A relative one has the largest as 100, and is null where symmetry forbids the line. Brackets give the direction of the field that is absorbed. Only the main shares of the kinetic energy are given. A line with no motion named may still stretch bonds.", "The remaining notes are on the crystal's structure and ground state.", "The measured crystal that matches it was made under high pressure, and may be only metastable at normal pressure.", "A real form can lie above another if it is made at high pressure or temperature. DFT can also misrank two forms, as r²SCAN puts rutile above anatase, and hcp Co above bcc.", "r²SCAN puts Cu's and Ag's filled d levels too high, so such a compound's gap is typically 0.6 to 1.1 eV too narrow, and can close."], "structure": {"cell": {"a": 3.787, "c": 19.266}, "sites": [["Ag", "3a", 0, 0, 0], ["In", "3b", 0, 0, 0.5], ["S", "6c", 0, 0, 0.2442]], "relaxed_in": "r²SCAN", "starting_structure": "a calculated one from the Materials Project"}, "values": {"infrared_active_lines": 4, "strongest_line_cm-1": 163, "its_intensity_km_per_mol": 1220, "total_intensity_km_per_mol": 1682, "highest_polar_longitudinal_frequency_cm-1": 280, "lines": [{"frequency_cm-1": 62, "symmetry": "Eu (⊥ c)", "relative_intensity": 4, "raman_active": false, "kinetic_energy": "Ag 62%, In 24%"}, {"frequency_cm-1": 106, "symmetry": "A2u (∥ c)", "relative_intensity": 5, "raman_active": false, "kinetic_energy": "Ag 61%, S 22%, In 17%", "motion": "stretches Ag–S"}, {"frequency_cm-1": 118, "symmetry": "Eg", "relative_intensity": null, "raman_active": true, "kinetic_energy": "S 100%"}, {"frequency_cm-1": 163, "symmetry": "Eu (⊥ c)", "relative_intensity": 100, "raman_active": false, "kinetic_energy": "S 64%, In 36%", "motion": "stretches In–S"}, {"frequency_cm-1": 232, "symmetry": "A2u (∥ c)", "relative_intensity": 28, "raman_active": false, "kinetic_energy": "S 56%, In 43%", "motion": "stretches In–S"}, {"frequency_cm-1": 279, "symmetry": "A1g", "relative_intensity": null, "raman_active": true, "kinetic_energy": "S 100%", "motion": "stretches Ag–S and In–S"}]}, "ground_state": {"method": "r²SCAN", "program": "dft", "energy_above_hull_meV_per_atom": 44, "magnetic_order": "none"}, "notes_on_the_results": {"notes": ["The Born charges, as means over directions and each element's atoms, are 1.41 for Ag, 3.80 for In and −2.61 for S.", "The remaining notes are on the crystal's structure and ground state.", "The crystal lies 44 meV per atom above another structure of this formula, a measured one (COD 1509402) in space group I-42d."]}, "run_times": {"this_property": ["r²SCAN DFPT Γ-point phonons, permittivity and Born charges with their ground state (4 atoms, 500 k-points, 2,048-point k-mesh for the field's response in a reduced basis): 2.2 min on 16 vCPUs (Intel Xeon)."]}}